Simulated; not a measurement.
{"formula": "LiNbO3", "space_group": "R3c", "property": "a dopant's or impurity's charge states, levels and formation energy", "of": {"defect": "P on Nb's site"}, "series": ["Guests on Nb's site in LiNbO3 (R3c)", "P on Nb's site in different crystals"], "results": {"r²SCAN": {"method": {"name": "r²SCAN supercell at one k-point, searched from several starting structures in PBEsol, corrected for its size, and set against HSE06's band edges, with the energies of the states that are stable or nearly so from a larger supercell of 190 atoms", "program": "VASP 6.6.1 for the supercells and the alignment of the band edges, and our DFT code for the host's permittivities, gap in HSE06 and competing phases, with our own scripts for the search, the relaxations and the size correction", "known_error": "As it's run here, against 16 measured levels of s and p elements on a site (12 in Si or Ge), this method was 0.09 eV off on average, or 7% of the gap (34% at worst), where guessing mid-gap is 31% off. That passed our mark. It gave no value for 2 more. The tests of the method as it's run here weren't blind: the calculation, and our rules for which values count, were refined after results on those cases had been seen, though nothing was fitted to them. Formation energies were checked only for 8 interstitial 3d metals in Si, and were 0.43 eV (16%) from measured ones on average, and mostly too low.", "formation_energies": "They are VASP's, all raised by 0.65 eV, which is our DFT code's difference from it on single points at a charge of 0, each with its own elements. That is because VASP's PAW files here are lighter. At a charge of +4 the shifted energy still lies about 0.11 eV above our DFT code's. The codes' difference can change with the guest's valence and bonds, so at another charge most of that shift may not apply."}, "values": {"host_band_gap_in_HSE06_eV": 5.03, "stable_charges": [4, 2, 0, -2], "further_charges_may_be_stable": true, "transition_levels": [{"charges": "+4/+2", "above_valence_band_eV": 1.61, "below_conduction_band_eV": 3.42}, {"charges": "+2/0", "above_valence_band_eV": 1.75, "below_conduction_band_eV": 3.28}, {"charges": "0/-2", "above_valence_band_eV": 4.45, "below_conduction_band_eV": 0.58}], "formation_energy_with_fermi_level_at_valence_band_top_eV": {"+4": -3.92, "+3": -2.0, "+2": -0.69, "+1": 1.33, "0": 2.82, "-1": 7.28, "-2": 11.72}, "formation_energy_with_fermi_level_in_mid_gap_eV": 2.82, "growth_for_these_energies": {"favours_the_defect": "most", "chemical_potentials_from_elements_at_0_K_eV": {"P": -6.56, "Nb": -7.45}, "in_equilibrium_with": ["solid Li₃PO₄ from the Materials Project", "solid LiNb₃O₈ from the Materials Project"]}, "capture_of_a_carrier": {"charge_before": 2, "captures": "electron", "zero_phonon_line_eV": 3.02, "relaxation_energy_eV": 2.3, "mean_phonon_energy_meV": null, "huang_rhys_factor": null, "classical_barrier_to_nonradiative_capture_eV": 0.06, "emission_peak_if_radiative_eV": null, "emission_width_at_300_K_eV": null}}, "bader_charges": {"method": "Bader's partition of r²SCAN's density in our DFT code, on VASP's structures and spins, in units of e. They are usually much smaller than formal charges.", "by_the_cell's_charge": {"+4": {"guest": 3.88, "atom_that_it_replaces": 2.87, "nearest_neighbours": [{"element": "O", "count": 4, "mean_charge": -1.38, "in_the_perfect_crystal": -1.26}]}, "+2": {"guest": 3.87, "atom_that_it_replaces": 2.87, "nearest_neighbours": [{"element": "O", "count": 4, "mean_charge": -1.38, "in_the_perfect_crystal": -1.26}]}, "0": {"guest": 3.86, "atom_that_it_replaces": 2.87, "nearest_neighbours": [{"element": "O", "count": 4, "mean_charge": -1.55, "in_the_perfect_crystal": -1.26}]}, "−2": {"guest": 2.45, "atom_that_it_replaces": 2.87, "nearest_neighbours": [{"element": "O", "count": 3, "mean_charge": -1.51, "in_the_perfect_crystal": -1.26}]}}}, "second_code": {"method": "Our DFT code repeated the stable states in r²SCAN as single points on VASP's structures and spins, with its own PAW files and its own energies of the elements. It then searched each for a lower electronic state, with the spin free and the atoms held. The structures, the band edges, any change in a larger supercell and any hydrogen-like estimate are taken from the first calculation, so those aren't checked.", "levels_above_valence_band": {"(+4/+2)": {"VASP_eV": 1.61, "dft_eV": 1.66, "difference_as_percent_of_the_gap": 0.8}, "(+2/0)": {"VASP_eV": 1.75, "dft_eV": 1.77, "difference_as_percent_of_the_gap": 0.3}, "(0/−2)": {"VASP_eV": 4.45, "dft_eV": 4.42, "difference_as_percent_of_the_gap": -0.7}}, "formation_energy_from_the_elements_in_mid_gap": {"dft_eV": 3.71, "difference_as_percent": 21.1}, "search_by_charge": {"+4": "It found no state more than 0.05 eV lower.", "+2": "It found no state more than 0.05 eV lower.", "0": "It found no state more than 0.05 eV lower.", "−2": "It found no state more than 0.05 eV lower."}}, "g0w0": {"method": "Our DFT code ran G₀W₀ from r²SCAN, without spin–orbit coupling, on the host's own cell, with a k-mesh of 3×3×3, and on the defect's closed shells, with the supercell's 80 sites and one k-point. A closed shell's quasiparticle gives the level with the atoms held, and our own code corrects that for the cell's size, taking its charge as a point. VASP's energy of the relaxation that follows is added where an electron leaves, and subtracted where one arrives. A level that takes several electrons at once is the mean of its steps. These levels weren't converged in the cell's size or checked against measurements, and a d or f level can depend strongly on the functional from which G₀W₀ starts.", "host's_gap_eV": 5.3, "levels": {"(+4/+2)": {"r²SCAN's_level_as_percent_of_HSE06's_gap": 32, "G₀W₀'s_level_above_its_valence_band_eV": 1.57, "as_percent_of_its_gap": 30, "steps": [{"from_charge": 4, "to_charge": 3, "G₀W₀'s_level_with_the_atoms_held_eV": 4.46, "r²SCAN's_relaxation_energy_eV": 2.38, "change_in_a_larger_supercell_eV": 0.11}, {"from_charge": 2, "to_charge": 3, "G₀W₀'s_level_with_the_atoms_held_eV": 0.07, "r²SCAN's_relaxation_energy_eV": 0.89, "change_in_a_larger_supercell_eV": -0.01}]}, "(+2/0)": {"r²SCAN's_level_as_percent_of_HSE06's_gap": 35, "G₀W₀'s_level_above_its_valence_band_eV": 1.74, "as_percent_of_its_gap": 33, "steps": [{"from_charge": 2, "to_charge": 1, "G₀W₀'s_level_with_the_atoms_held_eV": 4.67, "r²SCAN's_relaxation_energy_eV": 2.3, "change_in_a_larger_supercell_eV": -0.06}, {"from_charge": 0, "to_charge": 1, "G₀W₀'s_level_with_the_atoms_held_eV": 0.27, "r²SCAN's_relaxation_energy_eV": 0.89, "change_in_a_larger_supercell_eV": 0.01}]}, "(0/−2)": {"r²SCAN's_level_as_percent_of_HSE06's_gap": 88, "G₀W₀'s_level_above_its_valence_band_eV": 4.68, "as_percent_of_its_gap": 88, "steps": [{"from_charge": 0, "to_charge": -1, "G₀W₀'s_level_with_the_atoms_held_eV": 5.07, "r²SCAN's_relaxation_energy_eV": 0.27, "change_in_a_larger_supercell_eV": -0.04}, {"from_charge": -2, "to_charge": -1, "G₀W₀'s_level_with_the_atoms_held_eV": 3.44, "r²SCAN's_relaxation_energy_eV": 1.16}]}}}}, "HSE06": {"method": {"name": "HSE06 supercell at one k-point, with the atoms relaxed from where r²SCAN left them after a search in PBEsol, and also from where the other hybrid did, and corrected for its size, with r²SCAN's changes of energy in a larger supercell of 190 atoms", "program": "Our DFT code, after the semilocal runs in VASP 6.6.1, with our own scripts for the search, the relaxations and the size correction", "known_error": "As it's run here, against 18 measured levels of s and p elements on a site (13 in Si or Ge), this method was 0.08 eV off on average, or 9% of the gap (36% at worst), and mostly too high, where guessing mid-gap is 32% off. That passed our mark. The tests of the method as it's run here weren't blind: the calculation, and our rules for which values count, were refined after results on those cases had been seen, though nothing was fitted to them."}, "values": {"host_band_gap_eV": 5.13, "stable_charges": [4, 2, 0, -2], "transition_levels": [{"charges": "+4/+2", "above_valence_band_eV": 1.79, "below_conduction_band_eV": 3.34}, {"charges": "+2/0", "above_valence_band_eV": 1.9, "below_conduction_band_eV": 3.23}, {"charges": "0/-2", "above_valence_band_eV": 4.47, "below_conduction_band_eV": 0.66}], "further_charges_may_be_stable": true}}, "DD-RSH-CAM": {"method": {"name": "DD-RSH-CAM supercell at one k-point, with the atoms relaxed from where r²SCAN left them after a search in PBEsol, and also from where the other hybrid did, and corrected for its size, with r²SCAN's changes of energy in a larger supercell of 190 atoms", "program": "Our DFT code, after the semilocal runs in VASP 6.6.1, with our own scripts for the search, the relaxations and the size correction", "known_error": "As it's run here, against 16 measured levels of s and p elements on a site (13 in Si or Ge), this method was 0.10 eV off on average, or 10% of the gap (42% at worst), and mostly too high, where guessing mid-gap is 31% off. That passed our mark. It gave no value for 2 more. The tests of the method as it's run here weren't blind: the calculation, and our rules for which values count, were refined after results on those cases had been seen, though nothing was fitted to them."}, "values": {"host_band_gap_eV": 6.19, "stable_charges": [4, 2, 0, -2], "transition_levels": [{"charges": "+4/+2", "above_valence_band_eV": 2.56, "below_conduction_band_eV": 3.63}, {"charges": "+2/0", "above_valence_band_eV": 2.67, "below_conduction_band_eV": 3.52}, {"charges": "0/-2", "above_valence_band_eV": 5.27, "below_conduction_band_eV": 0.92}], "further_charges_may_be_stable": true}}}, "formation_energy_from_the_elements_in_mid_gap": {"about": "The guest comes from its element at 0 K, and any atom that it replaces returns to its own, so no compound limits their chemical potentials. The Fermi level is in the middle of HSE06's gap, and each method has its own lowest charge there. The elements have r²SCAN's structures and magnetic orders in each method, but for weak moments and moves worth under 0.05 eV, and any change that r²SCAN found in a larger supercell is added in each. Unless it's noted otherwise, the r²SCAN and rev-vdW-DF2 values are VASP's, shifted by our DFT code's difference from it on single points in r²SCAN. The HSE06 value comes from the same code and supercells as its levels, with no dispersion forces. The rev-vdW-DF2 value comes from single points in VASP on r²SCAN's structures and spins, at each charge within 0.5 eV of the lowest in r²SCAN. HSE06's and rev-vdW-DF2's formation energies haven't been checked against measurements. HSE06's value rests on elemental Nb, and a hybrid is poorly suited to a metal with partly filled d bands. The shift of VASP's values is 0.65 eV upwards.", "r²SCAN": {"program": "VASP, shifted towards our DFT code", "charge": 0, "energy_eV": 3.71}, "HSE06": {"program": "our DFT code", "charge": 0, "energy_eV": 3.4, "by_charge_with_fermi_level_at_valence_band_top_eV": {"+4": -3.98, "+2": -0.4, "0": 3.4, "−2": 12.35}}, "rev-vdW-DF2": {"program": "VASP, shifted towards our DFT code", "charge": 0, "energy_eV": 3.77}, "agreement": {"on_the_sign": "they agree", "spread_eV": 0.37, "spread_as_percent_of_the_mean_size": 10}}, "explaining_quantities": {"about": "These are for the first supercell, and the charges that came out stable, except those whose energy is only an estimate. Each functional relaxes from the last one's structure, and stops once it's predicted to gain under 8 meV more (16 in r²SCAN, after its first step), so distances may be a few hundredths of an Å off its own minimum, or still the last one's. One k-point can split bonds that should be equal, by as much as 6% for a soft centre in a narrow gap, and so a splitting of that size doesn't show a real distortion. A guest's move off its site may be false too. Orbitals are Kohn–Sham ones at the supercell's one k-point, which misses the band edges, and count from that functional's own valence-band top with no correction for the cell's charge, so they aren't transition levels. The nearest atoms needn't all be bonded.", "host_band_edges_on_r²SCAN's_structure_with_the_mean_potentials_aligned": {"r²SCAN": {"valence_band_top_eV": 0.0, "conduction_band_bottom_eV": 3.94}, "HSE06": {"valence_band_top_eV": -0.71, "conduction_band_bottom_eV": 4.32}}, "host_static_permittivity_in_r²SCAN_principal_values": [24.3, 39.6, 39.6], "r²SCAN": {"moments_and_shares": "within VASP's atomic spheres", "nearest_atoms_of_the_replaced_atom_Å": {"O": [1.9, 1.9, 1.9, 2.13, 2.13, 2.14]}, "by_charge": {"+4": {"nearest_atoms_Å": {"O": [1.56, 1.63, 2.42], "Li": [2.75]}, "guest_off_its_site_Å": 0.67, "largest_move_of_a_host_atom_Å": 1.51, "the_cell's_moment_μB": 0, "highest_filled_orbital": {"eV": 0.38, "percent_on_the_guest": 0}, "lowest_empty_orbital": {"eV": 3.48, "percent_on_the_guest": 0}}, "+2": {"nearest_atoms_Å": {"O": [1.56, 1.64, 2.42], "Li": [2.82]}, "guest_off_its_site_Å": 0.68, "largest_move_of_a_host_atom_Å": 1.4, "the_cell's_moment_μB": 0, "highest_filled_orbital": {"eV": 0.42, "percent_on_the_guest": 0}, "lowest_empty_orbital": {"eV": 3.48, "percent_on_the_guest": 0}}, "0": {"nearest_atoms_Å": {"O": [1.53, 1.54, 1.55, 1.63, 2.72, 2.78]}, "guest_off_its_site_Å": 0.49, "largest_move_of_a_host_atom_Å": 0.66, "the_cell's_moment_μB": 0, "highest_filled_orbital": {"eV": 0.35, "percent_on_the_guest": 0}, "lowest_empty_orbital": {"eV": 3.72, "percent_on_the_guest": 0}}, "-2": {"nearest_atoms_Å": {"O": [1.64, 1.65, 1.65, 2.61, 2.61, 2.63]}, "guest_off_its_site_Å": 0.35, "largest_move_of_a_host_atom_Å": 0.48, "the_cell's_moment_μB": 0, "highest_filled_orbital": {"eV": 2.92, "percent_on_the_guest": 33}, "lowest_empty_orbital": {"eV": 3.89, "percent_on_the_guest": 0}}}}, "HSE06": {"moments_and_shares": "Hirshfeld's and Voronoi's, in our DFT code", "nearest_atoms_of_the_replaced_atom_Å": {"O": [1.86, 1.87, 1.87, 2.13, 2.13, 2.14]}, "by_charge": {"+4": {"nearest_atoms_Å": {"O": [1.55, 1.63, 2.41], "Li": [2.78]}, "guest_off_its_site_Å": 0.68, "largest_move_of_a_host_atom_Å": 1.55, "the_cell's_moment_μB": 0, "highest_filled_orbital": {"eV": 0.37, "percent_on_the_guest": 0}, "lowest_empty_orbital": {"eV": 4.81, "percent_on_the_guest": 0}}, "+2": {"nearest_atoms_Å": {"O": [1.55, 1.63, 2.41], "Li": [2.84]}, "guest_off_its_site_Å": 0.7, "largest_move_of_a_host_atom_Å": 1.45, "the_cell's_moment_μB": 0, "highest_filled_orbital": {"eV": 0.45, "percent_on_the_guest": 1}, "lowest_empty_orbital": {"eV": 4.85, "percent_on_the_guest": 0}}, "0": {"nearest_atoms_Å": {"O": [1.54, 1.56, 1.62, 2.78, 2.84]}, "guest_off_its_site_Å": 0.51, "largest_move_of_a_host_atom_Å": 0.69, "the_cell's_moment_μB": 0, "highest_filled_orbital": {"eV": 0.26, "percent_on_the_guest": 1}, "lowest_empty_orbital": {"eV": 5.04, "percent_on_the_guest": 0}}, "-2": {"nearest_atoms_Å": {"O": [1.62, 1.63, 1.63, 2.72, 2.72], "Li": [2.42]}, "guest_off_its_site_Å": 0.41, "largest_move_of_a_host_atom_Å": 1.03, "the_cell's_moment_μB": 0, "highest_filled_orbital": {"eV": 2.91, "percent_on_the_guest": 40}, "lowest_empty_orbital": {"eV": 5.19, "percent_on_the_guest": 0}}}}, "DD-RSH-CAM": {"moments_and_shares": "Hirshfeld's and Voronoi's, in our DFT code", "nearest_atoms_of_the_replaced_atom_Å": {"O": [1.85, 1.86, 1.86, 2.13, 2.13, 2.13]}, "by_charge": {"+4": {"nearest_atoms_Å": {"O": [1.5, 1.5, 1.53, 1.61, 2.4], "Li": [2.79]}, "guest_off_its_site_Å": 0.7, "largest_move_of_a_host_atom_Å": 1.59, "the_cell's_moment_μB": 0, "highest_filled_orbital": {"eV": 0.34, "percent_on_the_guest": 0}, "lowest_empty_orbital": {"eV": 5.88, "percent_on_the_guest": 0}}, "+2": {"nearest_atoms_Å": {"O": [1.5, 1.51, 1.53, 1.61, 2.41], "Li": [2.86]}, "guest_off_its_site_Å": 0.72, "largest_move_of_a_host_atom_Å": 1.5, "the_cell's_moment_μB": 0, "highest_filled_orbital": {"eV": 0.43, "percent_on_the_guest": 1}, "lowest_empty_orbital": {"eV": 5.95, "percent_on_the_guest": 0}}, "0": {"nearest_atoms_Å": {"O": [1.5, 1.53, 1.55, 1.58, 2.85], "Li": [2.85]}, "guest_off_its_site_Å": 0.58, "largest_move_of_a_host_atom_Å": 0.78, "the_cell's_moment_μB": 0, "highest_filled_orbital": {"eV": 0.3, "percent_on_the_guest": 1}, "lowest_empty_orbital": {"eV": 6.12, "percent_on_the_guest": 0}}, "-2": {"nearest_atoms_Å": {"O": [1.61, 1.61, 1.61, 2.77, 2.77], "Li": [2.42]}, "guest_off_its_site_Å": 0.46, "largest_move_of_a_host_atom_Å": 1.09, "the_cell's_moment_μB": 0, "highest_filled_orbital": {"eV": 3.17, "percent_on_the_guest": 42}, "lowest_empty_orbital": {"eV": 6.25, "percent_on_the_guest": 0}}}}}, "structure": {"host": {"relaxed_in": "r²SCAN", "relaxed_by": "our DFT code", "cell": {"a": 5.138, "c": 13.884}, "sites": [["Li", "6a", 0, 0, 0], ["Nb", "6a", 0, 0, 0.2181], ["O", "18b", 0.0448, 0.3435, 0.2812]], "starting_structure": "a measured one from the Crystallography Open Database"}, "defect_in_r²SCAN": {"supercell_vectors_Å": [[-5.138, -8.899, 0.0], [-10.275, 0.0, 0.0], [-5.138, -2.966, -9.256]], "the_16_nearest_atoms_from_the_guest_by_charge_Å": {"+4": [["O", -0.99, 0.81, 0.81], ["O", 1.24, -0.47, 0.74], ["O", 0.37, 0.76, -1.31], ["O", -0.81, -1.34, -0.47], ["O", 0.12, -1.89, -1.5], ["Li", -0.43, 2.61, -0.78], ["Li", 2.23, 1.08, 1.51], ["O", 1.1, 2.61, 0.83], ["Li", 2.13, -2.0, -0.83], ["Li", -0.6, -0.55, -3.2], ["Nb", 2.16, 0.97, -2.42], ["Nb", -0.42, 2.51, 2.28], ["O", 3.09, -0.35, -1.47], ["Li", -2.95, 0.95, 1.52], ["O", 0.54, 1.16, 3.23], ["O", -2.66, -0.67, -2.39]], "+2": [["O", -0.32, 1.29, 0.74], ["O", -0.18, -1.29, 0.77], ["O", -0.81, -0.08, -1.33], ["O", 1.6, 0.18, -0.29], ["O", 1.58, 1.1, -1.46], ["Li", -1.99, -1.79, -0.9], ["O", 1.37, -1.75, -1.82], ["Li", -2.07, 1.32, 1.58], ["O", -2.84, -0.41, 0.78], ["Li", 0.66, 2.83, -0.81], ["Li", 0.73, -0.32, -3.04], ["O", -1.25, -0.17, 3.07], ["Nb", -1.96, -1.69, 2.21], ["O", -1.23, 2.79, -1.52], ["Nb", -1.93, 1.34, -2.47], ["Li", 0.64, -3.08, 1.44]], "0": [["O", 1.5, -0.16, 0.22], ["O", -0.43, 1.32, 0.64], ["O", -0.65, -1.28, 0.59], ["O", -0.83, 0.08, -1.41], ["O", 1.33, 1.44, -1.89], ["O", 1.15, -1.61, -1.96], ["Li", -2.15, -1.6, -0.93], ["Li", -2.29, 1.41, 1.36], ["Li", 0.44, 2.89, -1.01], ["Li", 0.54, -0.1, -3.07], ["Li", 2.74, -1.37, -0.97], ["Li", 0.33, -2.96, 1.28], ["O", -3.17, -0.29, 0.63], ["O", -1.53, -0.05, 2.91], ["Li", 2.79, 1.33, 1.18], ["Nb", -2.24, -1.57, 2.04]], "-2": [["O", -0.85, -1.22, 0.69], ["O", 1.5, -0.13, 0.67], ["O", -0.63, 1.38, 0.66], ["O", 0.85, -1.57, -1.91], ["O", 0.92, 1.53, -1.91], ["O", -1.78, 0.04, -1.93], ["Li", -0.01, -0.01, -2.87], ["Li", -0.05, 2.89, -1.01], ["Li", -2.5, -1.48, -1.03], ["Li", 2.53, -1.43, -1.03], ["Li", -2.53, 1.46, 1.27], ["Li", 0.0, -2.92, 1.27], ["Li", 2.54, 1.47, 1.28], ["O", 0.89, -1.68, 2.88], ["O", 1.0, 1.6, 2.88], ["O", -1.9, 0.07, 2.88]]}}}, "notes": {"on all the methods": ["Charges from +4 to −2 were calculated, in a supercell of 80 atoms whose images lie 10.3 Å apart. There, at one mean-value k-point, away from Γ, VASP relaxed 138 defect structures with PBEsol, and then, with r²SCAN, the best at each charge that the defect held. A relaxation stops, often at its first step in the second functional, once it is predicted to gain under 4 meV more in the first or 8 meV in the second (16 after its first step), and that gain is counted. One that runs out of steps may have up to 50 meV left. The size correction (after Kumagai and Oba) uses a static permittivity of 24 to 40 by axis. Of the structures in PBEsol, 84 began from random distortions, at charges of +4, +3, +2, +1, 0, −1 and −2, and nine of these came to no usable end. Where PBEsol left other forms near the best there, the lowest few were relaxed in r²SCAN too. Last, eight in PBEsol began from the best structure of a nearby charge. That stage, with its finds carried to nearby charges, lowered the first supercell's own state by 0.41 eV at +4.", "An electron that might trap itself beside it wasn't sought.", "This P has no valence electron left to give once the defect's charge is 0, so at +2 and +4 the further holes are on the host's atoms.", "Only the nearest neighbours are listed, so longer bonds may be left out.", "Every value leaves out spin–orbit coupling, which in r²SCAN narrows the host's gap by 0.04 eV (1%).", "The host was relaxed with its symmetry kept. On a coarser k-mesh that both codes took, VASP's gap with the supercell's PAW files differs from our DFT code's in HSE06 by −0.108 eV (−2.2%), and in DD-RSH-CAM by −0.125 eV (−2.1%). The conduction-band bottom is set by our DFT code's gap, so depths below it from VASP's cells would change by as much against VASP's own.", "DD-RSH-CAM's share of exact exchange comes from the electronic permittivity in r²SCAN, and wasn't made self-consistent. Fitted to the screening in the random-phase approximation on r²SCAN's bands, its inverse range is 1.40 Å⁻¹.", "The search can still miss a lower structure. In 91 settled defects of a random sample, twelve further random starting structures at each charge that they held lowered the least energy at some Fermi level by over 0.1 eV in 11, in r²SCAN's first supercell. The median of those falls was 0.4 eV (17% of the gap), and the largest 1.9 eV. Counting unstable charges too, 27 of 424 states fell by over 0.1 eV. This record's values include no such further random structures.", "At a charge of +4, the stage with random starts replaced the search's earlier state, for a gain of under 0.5 eV. That earlier state didn't go on to any larger supercell or hybrid, where it could be the lower. ", "To scale any error here, 0.1 eV is 2% of this crystal's gap in HSE06. The tests and other runs of ours that the methods' notes cite mostly used earlier builds of the programs."], "on r²SCAN": ["Aligned by the mean electrostatic potential, HSE06's valence-band top lies 0.71 eV below r²SCAN's, and its conduction-band bottom 0.38 eV above r²SCAN's, whose gap is 3.94 eV with the supercell's settings. Unless it is said below, a deep level stays put while those edges move, so its depth changes by that edge's shift.", "With r²SCAN, VASP also relaxed the states that are stable or nearly so in a larger supercell, of 190 atoms whose images lie 13.7 Å apart, and corrected them likewise. That changed their energies by −0.08 eV at +4, +0.03 eV at +3, +0.02 eV at +2, −0.04 eV at +1, −0.03 eV at 0, −0.07 eV at −1 and −0.07 eV at −2. The results include those changes, while the structures and the relaxation that follows a capture are the first cell's. Any other charge takes the change of the nearest one that was repeated. Counting from the valence-band top, the first cell alone gave (+4/+2) at 1.57 eV; (+2/0) at 1.78 eV; (0/−2) at 4.47 eV.", "The level (+4/+2) takes more than one electron at once (negative U), and there the charge +3 lies 0.31 eV higher. The level (+2/0) takes more than one electron at once (negative U), and there the charge +1 lies 0.26 eV higher. The level (0/−2) takes more than one electron at once, but there the charge −1 lies 0.01 eV higher, so near that a negative U isn't shown.", "At a charge of 0, it has 4 O at 1.53 to 1.63 Å, where Nb had 6 O at 1.88 to 2.14 Å (of which 2 O are now 2.72 to 2.78 Å away), and lies 0.5 Å off the site. At a charge of −2, it has 3 O at 1.65 Å, where Nb had 6 O at 1.88 to 2.14 Å (of which 3 O are now 2.62 Å away), and lies 0.3 Å off the site.", "At a charge of +2 the defect can capture an electron from the conduction-band bottom, which frees 3.02 eV. The atoms then move, by 3.3 amu^½ Å in mass-weighted distance, and give 2.30 eV to phonons, so the emission peaks at 0.72 eV. Of that relaxation, 0.23 eV is the correction for the cell's size, mostly for the ions' polarisation beyond it. The motion and its forces are only those within the cell. The two states' parabolas cross 0.06 eV up, which is the classical barrier to capture without light. Any error in HSE06's gap passes into these energies. This capture is at the level (+2/+1), 2.01 eV above the valence-band top and 3.02 eV below the conduction-band bottom. That isn't among the levels above, since the state at a charge of +1 misses being stable by 0.26 eV where it comes nearest. In that state, with one unpaired electron and 84% of the atoms' spin on two O, it has 4 O at 1.54 to 1.60 Å, where Nb had 6 O at 1.88 to 2.14 Å (of which 2 O are now 2.58 to 2.82 Å away), and lies 0.5 Å off the site, and one O atom has moved 0.9 Å towards the defect's site. With the atoms held, the captured electron's level lies near its band as the supercell's own run has that, which needn't be at the edge from which these energies count. So it may be mixed with that band's states, which would weaken the forces, and the phonons' energy, the Huang–Rhys factor and any emission's width aren't settled. By these energies so much of what the capture frees goes to phonons that it would hardly give light, so its peak is only for information. The electron is taken from its band's edge, though by this method it first traps itself in this crystal, by 0.37 eV, which would lower the zero-phonon line by as much. In our tests of an earlier version of this method in GaN, emission peaks were 0.15 to 0.9 eV too low, or 4 to 26% of its gap.", "O₂ is taken as no richer than at 1000 K and 1 bar, and all else is at 0 K. With the Fermi level less than 0.98 eV above the valence-band top its energy is below zero, so it would form until it had pushed the Fermi level back.", "By this method, but for the move of the conduction-band bottom to HSE06's, the last electron at a charge of −2 is bound hardly more deeply, if at all, than one that traps itself in the perfect crystal, which gains 0.37 eV with its self-interaction avoided. So it may belong or pass to the host, and that charge may not be stable. In such a compound of Nb, HSE06's gap may be too wide as well as too narrow, and the levels' depths err with it. The edges' error also passes into the formation energies of charged states, and of those with a shallow or localised carrier.", "At a charge of +4 or +2, some of the holes are in a bond between the host's own O atoms. In r²SCAN the lowest such bond that we found in the perfect crystal, calculated likewise, has its own level (+2/0) 0.97 eV above the valence-band top. To move two of the defect's holes into one far away would cost 1.30 eV at +4 and 1.57 eV at +2. The perfect crystal wasn't tried with several such bonds, which may attract each other, so a level at which a second one forms may still be the host's.", "The chemical potentials rest on energies at 0 K in r²SCAN, by our DFT code, of the elements, the host and any competing phases, each relaxed within its symmetry and searched for lower magnetic states in small cells. Those phases were picked from lists of known and predicted crystals by earlier calculations and learned potentials' estimates, so one may have been missed. Unmeasured cells that seem to be only the host with a little of the guest weren't counted.", "The formation energy depends only on the difference between the two chemical potentials, and other pairs may give the same.", "Between the charges +4 and +2 this P's Bader charge changes by only 0.01 e, so the carriers that make that difference probably lie mostly on the host's atoms.", "Between the charges +2 and 0 this P's Bader charge changes by only 0.01 e, so the carriers that make that difference probably lie mostly on the host's atoms."], "on HSE06": ["Our DFT code then relaxed the perfect cell and nine of the defect's structures in HSE06, on the same lattice. The perfect cell's atoms moved by up to 0.06 Å, which gained 0.96 eV, and the defect's structures were given the same moves beforehand. The valence-band top and the gap of 5.13 eV are HSE06's by our DFT code for the crystal's own cell, whose atoms were relaxed likewise, but on a k-mesh and with its symmetry kept. That widened the gap by 0.10 eV.", "At each structure's end our DFT code searched for a lower electronic state, with the net spin free. The atoms were held in that search, so it can miss a state that is lower only once they have moved. For the states that count it found none more than 0.03 eV lower.", "At a charge of 0 the defect was also relaxed from the structure and spin that it has in DD-RSH-CAM, which gave no clearly lower state that it holds tightly. At a charge of −2 the defect was also relaxed from the structure and spin that it has in DD-RSH-CAM, which gave the state that counts, whose gain on relaxing is from there.", "With r²SCAN, VASP also relaxed the states that are stable or nearly so in a larger supercell, of 190 atoms whose images lie 13.7 Å apart, and corrected them likewise. That changed their energies by −0.08 eV at +4, +0.03 eV at +3, +0.02 eV at +2, −0.04 eV at +1, −0.03 eV at 0, −0.07 eV at −1 and −0.07 eV at −2. HSE06 wasn't run in that cell, and its energies at those charges are given the same changes. Any other charge takes the change of the nearest one that was repeated.", "As the Fermi level rises through the gap, the defect's charge goes from +4 to +2, then 0, then −2. (+4/+2) lies 1.79 eV above the valence-band top and 3.34 eV below the conduction-band bottom. It takes more than one electron at once (negative U), and there the charge +3 lies 0.52 eV higher. (+2/0) lies 1.90 eV above the valence-band top and 3.23 eV below the conduction-band bottom. It takes more than one electron at once (negative U), and there the charge +1 lies 0.42 eV higher. (0/−2) lies 4.47 eV above the valence-band top and 0.66 eV below the conduction-band bottom. It takes more than one electron at once (negative U), and there the charge −1 lies 0.19 eV higher.", "Counting from the valence-band top, the study from r²SCAN's energies, in HSE06's gap of 5.03 eV on r²SCAN's structure, has (+4/+2) at 1.62 eV; (+2/0) at 1.75 eV; (0/−2) at 4.45 eV.", "At a charge of −2, it has 3 O at 1.63 Å, where Nb had 6 O at 1.84 to 2.14 Å (of which 3 O are now 2.72 Å away), and lies 0.4 Å off the site, and one Li atom has moved 1.0 Å towards the defect's site.", "The defect's own relaxation in HSE06 gained 0.20 eV at +4, 0.20 eV at +3, 0.19 eV at +2, 0.23 eV at +1, 0.21 eV at 0, 0.19 eV at −1 and 0.04 eV at −2.", "The following capture's numbers are only for information, and aren't settled, since one of its two states isn't counted as stable. At a charge of +2 the defect can capture an electron from the conduction-band bottom, which frees 2.81 eV. The atoms then move, by 3.8 amu^½ Å in mass-weighted distance, and give 2.40 eV to phonons, so the emission peaks at 0.41 eV. Of that relaxation, 0.21 eV is the correction for the cell's size, mostly for the ions' polarisation beyond it. The motion and its forces are only those within the cell. By the forces that set off that motion, the phonons' mean energy is 27 meV, and so the Huang–Rhys factor is 88. That makes the band 0.60 eV wide at half its height in the cold, and 0.87 eV at 300 K. The two states' parabolas cross 0.02 eV up, which is the classical barrier to capture without light. Any error in HSE06's gap passes into these energies. This capture is at the level (+2/+1), 2.32 eV above the valence-band top and 2.81 eV below the conduction-band bottom. That isn't among the levels above, since the state at a charge of +1 misses being stable by 0.42 eV where it comes nearest.", "In the study in r²SCAN, but for the move of the conduction-band bottom to HSE06's, the last electron at a charge of −2 is bound hardly more deeply, if at all, than one that traps itself in the perfect crystal, which gains 0.37 eV with its self-interaction avoided. So it may belong or pass to the host, and that charge may not be stable. In such a compound of Nb, HSE06's gap may be too wide as well as too narrow, and the levels' depths err with it.", "The search didn't go past a charge of +4, at which two O are bonded to each other. Such a state can often take a further hole, so a higher charge may be stable.", "At a charge of +4 or +2, some of the holes are in a bond between the host's own O atoms. In HSE06 the lowest such bond that we found in the perfect crystal, calculated likewise, has its own level (+2/0) 1.07 eV above the valence-band top. To move two of the defect's holes into one far away would cost 1.44 eV at +4 and 1.65 eV at +2. The perfect crystal wasn't tried with several such bonds, which may attract each other, so a level at which a second one forms may still be the host's."], "on DD-RSH-CAM": ["Our DFT code then relaxed the perfect cell and nine of the defect's structures in DD-RSH-CAM, on the same lattice. The perfect cell's atoms moved by up to 0.08 Å, which gained 1.75 eV, and the defect's structures were given the same moves beforehand. The valence-band top and the gap of 6.19 eV are DD-RSH-CAM's by our DFT code for the crystal's own cell, whose atoms were relaxed likewise, but on a k-mesh and with its symmetry kept. That widened the gap by 0.16 eV. DD-RSH-CAM's share of exact exchange falls from 100% at short range to 20% at long range, which is the inverse of the crystal's electronic permittivity, and is half way between at 0.3 Å. Where a band edge is made of d levels whose shell isn't full, DD-RSH-CAM's gap can be far too wide: by 1 to 3 eV in the monoxides from MnO to NiO (Liu et al., 2020, J. Phys.: Condens. Matter 32, 015502). In our tests it is 0.7 eV too wide in TiO₂, whose shell is empty, and in LiCoO₂, whose cobalt has no moment, it is 6.5 eV where HSE06 gives 4.2.", "At each structure's end our DFT code searched for a lower electronic state, with the net spin free. The atoms were held in that search, so it can miss a state that is lower only once they have moved. For the states that count it found none more than 0.03 eV lower.", "At a charge of 0 the defect was also relaxed from the structure and spin that it has in HSE06, which gave no clearly lower state that it holds tightly. At a charge of −2 the defect was also relaxed from the structure and spin that it has in HSE06, which gave no clearly lower state that it holds tightly.", "With r²SCAN, VASP also relaxed the states that are stable or nearly so in a larger supercell, of 190 atoms whose images lie 13.7 Å apart, and corrected them likewise. That changed their energies by −0.08 eV at +4, +0.03 eV at +3, +0.02 eV at +2, −0.04 eV at +1, −0.03 eV at 0, −0.07 eV at −1 and −0.07 eV at −2. DD-RSH-CAM wasn't run in that cell, and its energies at those charges are given the same changes. Any other charge takes the change of the nearest one that was repeated.", "As the Fermi level rises through the gap, the defect's charge goes from +4 to +2, then 0, then −2. (+4/+2) lies 2.56 eV above the valence-band top and 3.63 eV below the conduction-band bottom. It takes more than one electron at once (negative U), and there the charge +3 lies 0.36 eV higher. (+2/0) lies 2.67 eV above the valence-band top and 3.52 eV below the conduction-band bottom. It takes more than one electron at once (negative U), and there the charge +1 lies 0.22 eV higher. (0/−2) lies 5.27 eV above the valence-band top and 0.92 eV below the conduction-band bottom. It takes more than one electron at once (negative U), and there the charge −1 lies 0.27 eV higher.", "Counting from the valence-band top, the study from r²SCAN's energies, in HSE06's gap of 5.0 eV, has (+4/+2) at 1.62 eV; (+2/0) at 1.75 eV; (0/−2) at 4.45 eV. That puts (+4/+2) 3.41 eV, (+2/0) 3.28 eV and (0/−2) 0.58 eV below HSE06's conduction-band bottom.", "At a charge of 0, it has 4 O at 1.50 to 1.58 Å, where Nb had 6 O at 1.83 to 2.13 Å (of which 2 O are now 2.85 to 2.89 Å away), and lies 0.6 Å off the site, and one O atom has moved 0.8 Å towards the defect's site. At a charge of +2, it has 4 O at 1.50 to 1.61 Å, where Nb had 6 O at 1.83 to 2.13 Å (of which 2 O are now 2.41 to 2.92 Å away), and lies 0.7 Å off the site, and one O atom has moved 1.5 Å off its site, and two O have formed a bond of 1.42 Å. At a charge of −2, it has 3 O at 1.61 Å, where Nb had 6 O at 1.83 to 2.13 Å (of which 3 O are now 2.77 Å away), and lies 0.5 Å off the site, and one Li atom has moved 1.1 Å towards the defect's site. At a charge of +4, it has 4 O at 1.50 to 1.61 Å, where Nb had 6 O at 1.83 to 2.13 Å (of which 2 O are now 2.40 to 3.68 Å away), and lies 0.7 Å off the site, and one O atom has moved 1.6 Å off its site, and two O have formed a bond of 1.43 Å.", "The defect's own relaxation in DD-RSH-CAM gained 0.34 eV at +4, 0.34 eV at +3, 0.31 eV at +2, 0.51 eV at +1, 0.36 eV at 0, 0.27 eV at −1 and 0.37 eV at −2.", "The following capture's numbers are only for information, and aren't settled, since one of its two states isn't counted as stable. At a charge of +4 the defect can capture an electron from the conduction-band bottom, which frees 3.26 eV. Its luminescence isn't settled, since in one parabola the forces would account for under half of the relaxation within the cell (as where a bond forms or breaks, or more rarely where one k-point sets the two states' unlike orientations apart in energy), so these numbers are only for information. The atoms then move, by 4.6 amu^½ Å in mass-weighted distance, and give 2.53 eV to phonons, so the emission peaks at 0.73 eV. Of that relaxation, 0.23 eV is the correction for the cell's size, mostly for the ions' polarisation beyond it. The motion and its forces are only those within the cell. By the forces that set off that motion, the phonons' mean energy is 28 meV, and so the Huang–Rhys factor is 91. That makes the band 0.63 eV wide at half its height in the cold, and 0.89 eV at 300 K. The two states' parabolas cross 0.05 eV up, which is the classical barrier to capture without light. Any error in DD-RSH-CAM's gap passes into these energies. This capture is at the level (+4/+3), 2.93 eV above the valence-band top and 3.26 eV below the conduction-band bottom. That isn't among the levels above, since the state at a charge of +3 misses being stable by 0.36 eV where it comes nearest. In that state, with one unpaired electron and 77% of the atoms' spin on one O, it has 4 O at 1.50 to 1.60 Å, where Nb had 6 O at 1.83 to 2.13 Å (of which 2 O are now 2.41 to 3.13 Å away), and lies 0.7 Å off the site, and one O atom has moved 1.5 Å towards the defect's site, and two O have formed a bond of 1.42 Å.", "In the study in r²SCAN, but for the move of the conduction-band bottom to HSE06's, the last electron at a charge of −2 is bound hardly more deeply, if at all, than one that traps itself in the perfect crystal, which gains 0.37 eV with its self-interaction avoided. So it may belong or pass to the host, and that charge may not be stable.", "The search didn't go past a charge of +4, at which two O are bonded to each other. Such a state can often take a further hole, so a higher charge may be stable.", "At a charge of +4 or +2, some of the holes are in a bond between the host's own O atoms. In DD-RSH-CAM the lowest such bond that we found in the perfect crystal, calculated likewise, has its own level (+2/0) 1.80 eV above the valence-band top. To move two of the defect's holes into one far away would cost 1.53 eV at +4 and 1.74 eV at +2. The perfect crystal wasn't tried with several such bonds, which may attract each other, so a level at which a second one forms may still be the host's."]}, "run_times": ["HSE06 single point, with a search for lower states, in our DFT code, 2 runs (80 atoms): 359 to 556 s each on 8 vCPUs (AMD EPYC, Intel Xeon).", "HSE06 relaxation, with a search for lower states, in our DFT code, 10 runs (80 atoms): 281 to 1,875 s each on 8 vCPUs (AMD EPYC, Intel Xeon).", "HSE06 band edges of the host in our DFT code (10 atoms): 14 s on 16 vCPUs (AMD EPYC).", "HSE06 relaxation of the host's own cell in our DFT code (10 atoms): 31 s on 8 vCPUs (AMD EPYC).", "HSE06 band edges of the host in our DFT code (10 atoms): 104 s on 8 vCPUs (Intel Xeon).", "DD-RSH-CAM single point, with a search for lower states, in our DFT code, 2 runs (80 atoms): 384 to 3,266 s each on 8 vCPUs (AMD EPYC, Intel Xeon).", "DD-RSH-CAM relaxation, with a search for lower states, in our DFT code, 11 runs (80 atoms): 386 to 4,870 s each on 8 vCPUs (AMD EPYC, Intel Xeon).", "DD-RSH-CAM band edges of the host in our DFT code (10 atoms): 30 s on 16 vCPUs (AMD EPYC).", "DD-RSH-CAM relaxation of the host's own cell in our DFT code (10 atoms): 57 s on 8 vCPUs (AMD EPYC).", "DD-RSH-CAM band edges of the host in our DFT code (10 atoms): 84 s on 8 vCPUs (Intel Xeon).", "HSE06 single point of a reference in our DFT code, 2 runs (1 to 4 atoms): 20 s each on 8 vCPUs (AMD EPYC).", "r²SCAN single point, with a search for lower states, in our DFT code, 5 runs (80 atoms): 29 to 55 s each on 8 vCPUs (AMD EPYC).", "r²SCAN single point of a reference in our DFT code, 2 runs (1 to 4 atoms): 3 to 5 s each on 8 vCPUs (AMD EPYC).", "G₀W₀ of the host in our DFT code (10 atoms): 11 s on 16 vCPUs (AMD EPYC).", "G₀W₀ of a doped supercell in our DFT code, 4 runs (80 atoms): 70 to 92 s each on 16 vCPUs (Intel Xeon)."]}